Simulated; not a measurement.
{"formula": "CuZn", "space_group": "Pm-3m", "property": "the elastic constants, and the bulk, shear and Young's moduli", "method": {"name": "small strains, starting from the crystal as relaxed in LDA", "program": "our DFT code", "run_in": "LDA", "as_run": ["Our DFT code strained the relaxed crystal, in LDA."], "in_general": "The cell is strained slightly along each independent direction, its atoms are relaxed, and the elastic constants are read from the stresses, in the ground state's own method and magnetic order. The moduli are Hill's means for a dense polycrystal at 0 K. They say how a perfect crystal gives at first, and nothing of when it yields or breaks. Our DFT code, VASP or ABINIT gives the forces and stresses, and our own scripts fit the constants to them. Outside our DFT code they also relax the atoms, and they correct VASP's stress for its cutoff."}, "notes": ["Our DFT code strained the relaxed crystal, in LDA."], "caution": "Some of these results are doubtful; see the notes after them.", "values": {"bulk_modulus_in_GPa": 156, "shear_modulus_in_GPa": 39, "Young's_modulus_in_GPa": 108}, "structure": {"cell": {"a": 2.87}, "sites": [["Cu", "1a", 0, 0, 0], ["Zn", "1b", 0.5, 0.5, 0.5]], "relaxed_in": "LDA", "starting_structure": "a measured one from the Crystallography Open Database"}, "notes_on_the_results": {"notes": ["Elastic constants in GPa (atoms relaxed under strains of about 2%): C₁₁ = 163, C₁₂ = 152, C₄₄ = 105.", "A polycrystal, by Hill's mean: bulk modulus 156 GPa, shear modulus 39.1 GPa, Young's modulus 108 GPa, Poisson's ratio 0.38. The crystal is so anisotropic that the mean is only a rough guide, since Reuss's and Voigt's bounds put the shear modulus between 13.1 and 65.0 GPa."]}, "run_times": {"this_calculation": ["Our DFT code, LDA relaxation in a fixed cell for the elastic constants, 2 runs (2 atoms, 28×28×28 k-mesh, 1 step): 4 to 11 s each on 16 vCPUs."]}}